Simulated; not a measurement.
{"formula": "Ba2Au3SnGe4", "space_group": "P-4m2", "property": "electric field gradients and quadrupole couplings", "method": {"name": "r²SCAN", "program": "dft", "known_error": "These runs use's own PAW data, which differ from the ground state's."}, "notes": ["The gradients are for atoms at rest. Vzz is the tensor's principal value of largest size. A coupling is the size of eQVzz/h, for the isotope's tabulated quadrupole moment Q (Stone, IAEA, INDC(NDS)-0833, 2021). A site's number counts its element's sites in the structure's order.", "Spin–orbit coupling is left out, which can move the gradients at and beside Au and Sn. In our tests it moved some heavy elements' by next to nothing, and Bi's in Bi₂Se₃ by over half."], "caution": "Some of these results are doubtful; see the notes after them.", "values": {"sites": {"Ba": {"Vzz_1e21_V_per_m2": 3.52, "asymmetry": 0.95, "isotope": "137Ba", "quadrupole_coupling_size_MHz": 20.1, "highest_NQR_line_MHz": 11.4}, "Au1": {"Vzz_1e21_V_per_m2": -10.8, "asymmetry": 0.0, "Vzz_axis": "along c", "isotope": "197Au", "quadrupole_coupling_size_MHz": 143, "highest_NQR_line_MHz": 71.5}, "Au2": {"Vzz_1e21_V_per_m2": -2.39, "asymmetry": 0.31, "Vzz_axis": "along c (towards a neighbouring Ge)", "isotope": "197Au", "quadrupole_coupling_size_MHz": 31.6, "highest_NQR_line_MHz": 16.0}, "Sn": {"Vzz_1e21_V_per_m2": -18.2, "asymmetry": 0.0}, "Ge1": {"Vzz_1e21_V_per_m2": -9.02, "asymmetry": 0.0, "isotope": "73Ge", "quadrupole_coupling_size_MHz": 42.7, "highest_NQR_line_MHz": 7.12}, "Ge2": {"Vzz_1e21_V_per_m2": -10.5, "asymmetry": 0.0, "isotope": "73Ge", "quadrupole_coupling_size_MHz": 49.9, "highest_NQR_line_MHz": 8.32}, "Ge3": {"Vzz_1e21_V_per_m2": 5.21, "asymmetry": 0.07, "isotope": "73Ge", "quadrupole_coupling_size_MHz": 24.7, "highest_NQR_line_MHz": 4.11}}}, "structure": {"cell": {"a": 4.661, "c": 10.853}, "sites": [["Ba", "2g", 0, 0.5, 0.2602], ["Au", "1a", 0, 0, 0], ["Au", "2g", 0, 0.5, 0.618], ["Sn", "1b", 0.5, 0.5, 0], ["Ge", "1c", 0.5, 0.5, 0.5], ["Ge", "1d", 0, 0, 0.5], ["Ge", "2g", 0, 0.5, 0.8588]], "relaxed_in": "r²SCAN", "starting_structure": "a calculated one from the Alexandria database"}, "ground_state": {"method": "r²SCAN", "program": "dft", "energy_above_hull_meV_per_atom": 44, "magnetic_order": "none"}, "notes_on_the_results": {"notes": ["At Au2, a coarser mesh of k-points changes the gradient by 12%.", "By Löwdin's projections in the DFT code, Au1's d orbitals hold 9.64 electrons, and dxy + dx²−y² − (dxz + dyz)/2 − dz² is 0.00, with z along the axis of Vzz; Au2's d orbitals hold 9.53 electrons, and dxy + dx²−y² − (dxz + dyz)/2 − dz² is −0.02, with z along the axis of Vzz. These counts move charge from anions to cations, so they compare only between sites with like neighbours, and to about 0.03 electron. A positive imbalance makes Vzz more positive, but uneven p orbitals, which aren't counted, often outweigh it.", "The gradient at Au1 and Au2 is less sure than the known error says. Those of linear gold(I) were 11 to 38% too small, and those of square-planar gold(III) up to 1.9 mm/s off, most of all where the measured one is near zero.", "At Ba, Sn, Ge1, Ge2 and Ge3, a coarser mesh of k-points may change the gradient by up to a quarter, or by 0.04 × 10²¹ V/m² where it is small.", "Where the asymmetry is near 1, Vzz's sign and axis say little."]}, "run_times": {"this_property": ["r²SCAN single point with electric field gradients (10 atoms, 1,620 k-points): 2.8 min on 4 vCPUs (Intel Xeon).", "r²SCAN single point with electric field gradients on a coarser k-mesh as a check (10 atoms, 784 k-points): 77 s on 4 vCPUs (Intel Xeon).", "r²SCAN single point (10 atoms, 384 k-points): 51 s on 4 vCPUs (AMD EPYC).", "Together these used 20 vCPU-minutes."]}}